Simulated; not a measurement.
{"property": "capture of carriers at a defect's level", "host": "zinc-blende AlAs", "formula": "AlAs", "space_group": "F-43m", "defect": "Fe on a site of Al", "symbol": "Fe_Al", "level": "(0/-1)", "series": ["Capture at the levels of Fe_Al in zinc-blende AlAs", "Capture at the (0/-1) level of Fe_Al in zinc-blende AlAs, alone and with a neighbouring defect", "Capture at the (0/-1) level of defects on a site of Al in zinc-blende AlAs", "Capture at the (0/-1) level of Fe on a cation's site, in several hosts"], "method": "Every value is calculated by DFT, and not measured, in our plane-wave PAW DFT code. Each is under its method's name: the screened hybrid HSE06; DD-r²SCAN, which is r²SCAN with a share of 1/ε∞ = 0.121 of unscreened exact exchange; the middle-range hybrid HISS; or plain r²SCAN, whose gap is too narrow. The cell has 216 sites, on r²SCAN's lattice, with a shifted 2×2×2 k-mesh and smooth cutoffs centred on 390 eV (HSE06 and HISS) and 510 eV (DD-r²SCAN and r²SCAN). The defect's runs and the band edges take large frozen cores for As. Each charge's start came from a search of many sites, shapes and spins in r²SCAN and HSE06. HSE06 relaxed those starts. To find two states that a downhill path joins, one charge's structure is then given the other charge and relaxed. Each method relaxed both states at those spins, and followed each along the line through the minima, with closed shells kept unpolarised. Lower electronic states were searched for at both minima's structures, and not at the other points. The points take a looser SCF tolerance than the default, which moved a test's energy by under 0.2 meV. Where the carrier leaves its orbital on the defect, the difference of the two curves is extended as a straight line. Levels have Kumagai and Oba's correction (Phys. Rev. B 89, 195205), and count from that method's own band edges. The ions beyond the cell are added, as a second vibration that a point charge displaces, to the relaxation energies, Huang–Rhys factors, light, barriers and cross-sections. Cross-sections follow Alkauskas, Yan and Van de Walle (Phys. Rev. B 90, 075202), on each method's anharmonic curves. All take HSE06's electron–phonon coupling with the bands within 26 meV of the edge, uncorrected for the cell's charge, and a point charge's Sommerfeld factor at HSE06's harmonic mean mass. That analysis is by our own code. There is no spin–orbit coupling, dispersion term, vibrational entropy or narrowing of the gap by vibrations.", "lab_check": {"result": "This kind missed most of the marks that were set before it was compared with measurements. Only its levels passed. The figures are HSE06's, mostly for Si, Ge and GaN, and no gate oxide or silicon nitride was checked.", "levels": "Passed in HSE06 and DD-r²SCAN, and missed in the other two. 55 of 57 were found, and missed by 0.13 eV on average (10% of the gap), and by up to 0.67. DD-r²SCAN's missed by 0.13, HISS's by 0.18 and r²SCAN's by 0.28. Differences within a host missed by 0.14 eV, which is 90% of their mean size, though those over 0.2 eV had the right sign in 93% of pairs. The only three in oxides (Ga₂O₃ and ZnO) were all about 0.4 eV too shallow (34 to 71% of their depth). HSE06's gaps of GaN and AlN are 8% too narrow, and the other hybrids' 5 to 16% too wide. Oxides' gaps may be further off.", "relaxation_energies": "Missed. 20 were too large by 0.17 eV on average (53% of the measured mean), as an offset and not a factor, and the other hybrids' were larger still. In GaN about 0.07 eV of that comes from how the measured ones are defined. Changes within a host were good to 28%, and those over 0.1 eV had the right sign in 96% of pairs. Ten phonon energies were 37% too low, largely as they leave out the ions beyond the cell.", "light": "Missed. All 16 energies were too low, by 0.45 eV on average (17%; DD-r²SCAN's missed by 12% and HISS's by 11%) and by up to 1.3 in ZnO, though changes over 0.2 eV within a host all had the right sign. Ten widths in GaN were within 11% on average, but their order was unreliable.", "cross_sections": "Missed badly. 30 of 44 got a value. The 16 that release under three times their relaxation energy were off by a median factor of 10, and by up to 10⁵. The other 14 were off by a median factor of about 6,000, and by up to 10¹⁰ or more, nearly all too low, as were all 7 at attractive centres.", "barriers": "Missed. The cross-sections' own had a value for only 11, which missed by 0.02 eV on average, or as much as their size. Of the 16 classical barriers on the curves, 8 were under 0.1 eV, and the rest were 0.12 to 2.3 eV. So a high barrier or a small cross-section here doesn't show that the real capture is slow."}, "known_error": "A random sample, of 69 levels of 25 defects, was repeated in HSE06 in a cell about twice as large, at one k-point. In gaps over 2 eV the levels moved by 0.3% of the gap on average, the relaxation energies by 1.5% of their mean and the barriers by 5% of theirs. In narrower gaps those were 1.3%, 7% and 27%, the last mostly in a few cases. Cross-sections typically moved under twofold, but at worst by over 10⁵ (in Ge). By the later, fuller set of those repeats, about one in nine distances between the minima, and one in seven Huang–Rhys factors, moved by 10% or more. Searching 26 crossings in all coordinates changed their barriers by about 20% of their mean, and lowered 5 by over 0.1 eV. In a small cell, VASP's HSE06 repeated 172 sums of the two relaxation energies to 0.3% of their mean in the wider gaps, and to 0.5% in the narrower. In one more it ended in another electronic state, and was 55% higher. A barrier that rests on an extended curve is rough. Searching 47 defects again, with three times the random moves, found a state that was over 0.1 eV lower at 5 of their 154 stable charges (3%), all in oxides.", "definitions": "Q is the mass-weighted distance along the straight line from the higher charge's minimum (x = 0) to the lower's (x = 1). A charge's relaxation energy is its energy at the other's structure above its own minimum. Its phonon energy is from the cell's curvature along Q about that minimum, and its Huang–Rhys factor counts the phonons in its relaxation. A barrier on the curves is the least classical energy at which the two states meet, with the carrier at its band's edge. Tunnelling or a crossing off the line can make a real activation energy far lower, and a repulsive centre's field adds to it. Marcus's is (released − λ)²/4λ, for the mean relaxation energy λ, where the two are within twofold. A capture is inverted if it releases more than the final charge's relaxation energy. Light's energies are vertical ones, between the level and that band's edge. They're given where they lie in the gap and both charges keep the carrier on the defect, and don't show that it glows. A width is at half height, for a Gaussian. It takes one vibration along the line for all those in the cell, and so is narrower than they would give wherever soft and stiff ones both take part. A cross-section is for direct capture by many phonons alone, into one final structure, and is the coefficient over √(3kT/m), with the density-of-states mass. It leaves out capture through excited or hydrogen-like states, other vibrations, Auger capture and light, so a real one can be far larger. The carrier is taken to be in its band, though many oxides trap holes by themselves. A host's atom between the sites, with an empty site beside it, has sometimes just swung aside by about 1 Å, with its bonds whole. A small v is a vacancy.", "band_gap_eV": {"HSE06": 2.08, "DD-r²SCAN": 2.35, "HISS": 2.38, "r²SCAN": 1.81}, "level_above_valence_band_eV": {"HSE06": 0.81, "DD-r²SCAN": 1.1, "HISS": 0.67, "r²SCAN": 0.98}, "distance_between_the_minima_u½Å": {"HSE06": 0.95, "DD-r²SCAN": 0.91, "HISS": 1.03, "r²SCAN": 0.82}, "longest_move_of_an_atom_Å": {"HSE06": 0.03, "DD-r²SCAN": 0.03, "HISS": 0.04, "r²SCAN": 0.04}, "part_of_each_relaxation_energy_from_ions_beyond_the_cell_eV": 0.03, "states": [{"charge": 0, "net_spin_μB": 5, "structure_in_HSE06": "One Fe lies on a 4-fold site of Al, with 4 As at 2.45 Å.", "relaxation_energy_eV": {"HSE06": 0.12, "DD-r²SCAN": 0.12, "HISS": 0.14, "r²SCAN": 0.1}, "phonon_energy_meV": {"HSE06": 29, "DD-r²SCAN": 30, "HISS": 29, "r²SCAN": 30}, "Huang_Rhys_factor": {"HSE06": 3.7, "DD-r²SCAN": 3.6, "HISS": 4.4, "r²SCAN": 3.0}}, {"charge": -1, "net_spin_μB": 4, "structure_in_HSE06": "One Fe lies on a 4-fold site of Al, with 4 As at 2.48 Å.", "relaxation_energy_eV": {"HSE06": 0.12, "DD-r²SCAN": 0.12, "HISS": 0.14, "r²SCAN": 0.1}, "phonon_energy_meV": {"HSE06": 30, "DD-r²SCAN": 31, "HISS": 30, "r²SCAN": 31}, "Huang_Rhys_factor": {"HSE06": 3.7, "DD-r²SCAN": 3.6, "HISS": 4.3, "r²SCAN": 3.0}}], "electron_capture": {"reaction": "Fe_Al(0) + e⁻ → Fe_Al(-1)", "centre": "neutral", "energy_released_eV": {"HSE06": 1.28, "DD-r²SCAN": 1.25, "HISS": 1.71, "r²SCAN": 0.83}, "barrier_on_the_curves_eV": {"HSE06": "over 2.5", "DD-r²SCAN": "over 2.5", "HISS": "over 2.5"}, "Marcus's_barrier_eV": {"HSE06": "over 2.5", "DD-r²SCAN": "over 2.5", "HISS": "over 2.5", "r²SCAN": 1.28}, "emitted_light_eV": {"HSE06": 1.16, "DD-r²SCAN": 1.13, "HISS": 1.57, "r²SCAN": 0.72}, "its_width_at_0_K_eV": {"HSE06": 0.15, "DD-r²SCAN": 0.15, "HISS": 0.16, "r²SCAN": 0.14}, "absorbed_light_that_frees_the_carrier_eV": {"HSE06": 1.4, "DD-r²SCAN": 1.37, "HISS": 1.85, "r²SCAN": 0.93}, "doubts_on_the_cross_section": "In HSE06 the capture releases over three times its relaxation energy, where one vibration gives far too little, and other routes usually take over. The coupling along the line is very weak, as it is where symmetry forbids it, so other vibrations, or a band just past the edge, may carry the capture.", "direct_multiphonon_cross_section_at_300_K_cm²": {"HSE06": "under 1e-24", "DD-r²SCAN": "under 1e-24", "HISS": "under 1e-24", "r²SCAN": "under 1e-24"}, "in_HSE06": {"coupling_eV_per_u½Å": 0.0, "coupling_taken_at": "Fe_Al(0)", "Sommerfeld_factor_at_300_K": 1.0}}, "hole_capture": {"reaction": "Fe_Al(-1) + h⁺ → Fe_Al(0)", "centre": "attractive", "energy_released_eV": {"HSE06": 0.81, "DD-r²SCAN": 1.1, "HISS": 0.67, "r²SCAN": 0.98}, "Marcus's_barrier_eV": {"HSE06": 0.98, "DD-r²SCAN": 2.01, "HISS": 0.51, "r²SCAN": 1.89}, "emitted_light_eV": {"HSE06": 0.69, "DD-r²SCAN": 0.98, "HISS": 0.53, "r²SCAN": 0.88}, "its_width_at_0_K_eV": {"HSE06": 0.15, "DD-r²SCAN": 0.15, "HISS": 0.16, "r²SCAN": 0.14}, "absorbed_light_that_frees_the_carrier_eV": {"HSE06": 0.93, "DD-r²SCAN": 1.22, "HISS": 0.81, "r²SCAN": 1.09}, "doubts_on_the_cross_section": "In HSE06 the capture releases over three times its relaxation energy, where one vibration gives far too little, and other routes usually take over. The coupling along the line is very weak, as it is where symmetry forbids it, so other vibrations, or a band just past the edge, may carry the capture. An attractive centre often captures much faster through its hydrogen-like states.", "direct_multiphonon_cross_section_at_300_K_cm²": {"HSE06": "under 1e-24", "DD-r²SCAN": "under 1e-24", "HISS": 1.3e-23, "r²SCAN": "under 1e-24"}, "in_HSE06": {"coupling_eV_per_u½Å": 0.0001, "coupling_taken_at": "Fe_Al(0)", "Sommerfeld_factor_at_300_K": 8.0}}, "agreement_between_methods": {"the_level_lies": {"in the gap's lower half": "HSE06, DD-r²SCAN and HISS", "in the gap's upper half": "r²SCAN"}, "the_lower_barrier_on_the_curves_is": {"the hole's": "HSE06, DD-r²SCAN and HISS", "the electron's": "r²SCAN"}, "the_electron's_capture_is": {"inverted": "HSE06, DD-r²SCAN, HISS and r²SCAN"}, "the_hole's_capture_is": {"inverted": "HSE06, DD-r²SCAN, HISS and r²SCAN"}, "range_of_λ_among_the_hybrids_as_percent_of_its_mean": 16}, "atoms_in_HSE06": {"orbital_that_takes_the_carrier": "By Löwdin's projections at x = 0.5 and one k-point, which can make like atoms differ, it has 93% on Fe1 (mostly d), and 0% on the half of the atoms that is furthest from the defect.", "bonds_and_near_distances_that_change_most_Å_from_0_to_-1": ["Al7–As1 2.461 → 2.427", "Al1–As3 2.460 → 2.427", "Al5–As4 2.461 → 2.427", "Al6–As1 2.461 → 2.427", "Al2–As4 2.461 → 2.427", "Al4–As3 2.460 → 2.427"], "columns": "atom | place at x = 0, in Å from the defect's middle | move to x = 1, in Å | moments at x = 0 and 1, in μB | Bader charges likewise", "nearest_atoms": ["Fe1 | 0.00 0.00 0.00 | 0.00 0.00 0.00 | 3.89 3.56 | 0.94 0.83", "As1 | -1.42 -1.42 1.42 | -0.01 -0.01 0.02 | 0.15 0.05 | -1.79 -1.90", "As2 | 1.42 1.42 1.42 | 0.01 0.01 0.02 | 0.15 0.05 | -1.79 -1.90", "As3 | -1.42 1.42 -1.42 | -0.01 0.01 -0.02 | 0.15 0.05 | -1.79 -1.90", "As4 | 1.42 -1.42 -1.42 | 0.01 -0.01 -0.02 | 0.15 0.05 | -1.79 -1.90", "Al1 | 0.00 2.84 -2.84 | -0.03 -0.01 0.00 | 0.02 0.01 | 2.07 2.07", "Al2 | 2.84 0.00 -2.84 | -0.01 -0.03 0.00 | 0.02 0.01 | 2.07 2.07", "Al3 | -2.84 2.84 0.00 | 0.01 -0.01 -0.03 | 0.02 0.01 | 2.07 2.07", "Al4 | -2.84 0.00 -2.84 | 0.01 0.03 0.00 | 0.02 0.01 | 2.07 2.07", "Al5 | 0.00 -2.84 -2.84 | 0.03 0.01 0.00 | 0.02 0.01 | 2.07 2.07", "Al6 | -2.84 0.00 2.84 | 0.01 -0.03 0.00 | 0.02 0.01 | 2.07 2.07", "Al7 | 0.00 -2.84 2.84 | -0.03 0.01 0.00 | 0.02 0.01 | 2.07 2.07", "Al8 | -2.84 -2.84 0.00 | 0.01 0.01 0.03 | 0.02 0.01 | 2.07 2.07", "Al9 | 2.84 -2.84 0.00 | -0.01 0.01 -0.03 | 0.02 0.01 | 2.07 2.07"]}, "curves_in_HSE06": {"columns": "x | Q in u½Å | the cell's energy in eV above its own minimum, of Fe_Al(0) | of Fe_Al(-1). Brackets mark a point that the curve leaves out, as one charge's electrons are changing their state there or before it, and a dash one that wasn't obtained.", "points": ["-5.63 | -5.34 | 2.589 | 3.635", "-4.07 | -3.86 | 1.390 | 2.192", "-2.62 | -2.49 | 0.591 | 1.150", "-1.24 | -1.18 | 0.136 | 0.453", "0.00 | 0.00 | 0.000 | 0.092", "0.25 | 0.24 | 0.006 | 0.052", "0.50 | 0.47 | 0.023 | 0.023", "0.75 | 0.71 | 0.051 | 0.006", "1.00 | 0.95 | 0.092 | 0.000", "2.22 | 2.10 | 0.463 | 0.145", "3.47 | 3.29 | 1.160 | 0.611", "4.71 | 4.46 | 2.185 | 1.412", "5.97 | 5.65 | 3.606 | 2.614"]}, "host_crystal": {"primitive_cell_Å": ["2.8394 -2.8394 0.0000", "-2.8394 0.0000 -2.8393", "2.8394 2.8394 0.0000"], "supercell_matrix": [[-3, -6, -3], [-3, 0, 3], [-3, 0, -3]], "nearest_image_Å": 17, "means_over_directions_in_r²SCAN": {"optical_permittivity": 8.26, "static_permittivity": 10.3, "mean_longitudinal_optical_phonon_meV": 49}, "masses_of_one_band_and_valley_in_HSE06": {"electron": {"density_of_states": 0.35, "harmonic_mean": 0.31}, "hole": {"density_of_states": 0.94, "harmonic_mean": 0.25}}}, "run_times": ["HSE06 relaxation and search for lower electronic states in our DFT code, 3 runs (216 atoms): 62 to 151 s each on one H100.", "HSE06 in our DFT code: both charges' relaxations, the points of both curves, and the searches for lower electronic states (216 atoms): 767 s on one H100.", "HSE06 relaxation of the perfect supercell, and band edges in the primitive cell, in our DFT code (216 atoms): 18 s on one H200.", "HSE06 electron–phonon couplings with the band edges in our DFT code (216 atoms): 213 s on one H100.", "DD-r²SCAN in our DFT code: both charges' relaxations, the points of both curves, and the searches for lower electronic states (216 atoms): 1,457 s on one H100.", "DD-r²SCAN relaxation of the perfect supercell, and band edges in the primitive cell, in our DFT code (216 atoms): 23 s on one H200.", "HISS in our DFT code: both charges' relaxations, the points of both curves, and the searches for lower electronic states (216 atoms): 1,182 s on one H100.", "HISS relaxation of the perfect supercell, and band edges in the primitive cell, in our DFT code (216 atoms): 39 s on one H200.", "r²SCAN in our DFT code: both charges' relaxations, the points of both curves, and the searches for lower electronic states (216 atoms): 7,735 s on 32 vCPUs (Intel Xeon 6975P-C).", "r²SCAN relaxation of the perfect supercell, and band edges in the primitive cell, in our DFT code (216 atoms): 119 s on 32 vCPUs (AMD EPYC)."]}